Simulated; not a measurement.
{"formula": "Hf3Zr2Rh2", "space_group": "C2/m", "property": "optical response and colour of a metal", "method": {"name": "r²SCAN", "program": "dft", "known_error": "In our tests on 21 metals, its reflectance near 633 nm missed the measured one by 4 percentage points in the median, but by 19 to 28 in copper, TiN and AuAl₂, and in an earlier test by 38 in VN."}, "notes": ["The spectrum is that of independent particles, without local fields or spin–orbit coupling. The free electrons' damping isn't calculated, but taken as 0.1 eV. The transitions between bands are smeared by 0.1 eV, and their lifetimes, which would smooth peaks and dips, are left out.", "A reflectance is a flat surface's at normal incidence, and the colour is that of its mirror reflection in daylight. They and ε are means over polarisations. The film is free-standing and has that mean ε, and the sunlight is AM1.5G. The sphere is far smaller than the wavelength, and a value for a range is a mean over photon energy.", "The lowest plasmon is taken as the first energy at which ε₁ rises through zero with an ε₂ under 2, or under 5 if that zero is sharp. The strongest peak of energy loss can lie far higher. Over 8 eV ε₁ often grazes zero, so the plasmon can be many eV wide, and another zero could have counted. Its energy hasn't been tested against measurement."], "structure": {"cell": {"a": 11.449, "b": 3.317, "c": 8.263, "beta": 114.64}, "sites": [["Hf", "2a", 0, 0, 0], ["Hf", "4i", 0.1144, 0, 0.4448], ["Zr", "4i", 0.3493, 0, 0.187], ["Rh", "4i", 0.3322, 0, 0.7653]], "relaxed_in": "r²SCAN", "starting_structure": "a calculated one from the Alexandria database"}, "values": {"unscreened_plasma_energy_of_free_electrons_eV": 2.99, "least_unscreened_plasma_energy_over_polarisations_eV": 2.44, "polarisation_of_plasmon_and_onset": "in the direction in which the crystal conducts best", "lowest_plasmon_eV": 14.82, "interband_onset_eV": null, "reflectance_percent": {"450 nm": 51, "550 nm": 54, "633 nm": 55, "650 nm": 55}, "permittivity_at_633_nm": {"ε1": -0.87, "ε2": 21}, "interband_ε2": {"0.5 eV": 86, "0.75 eV": 56, "1 eV": 44, "1.25 eV": 35, "1.5 eV": 25, "2 eV": 20, "3 eV": 13, "5 eV": 11}, "plasmonic_quality_−ε1/ε2_at_633_nm": 0.04, "colour_CIELAB": {"L*": 78, "a*": -1, "b*": 3, "C*": 3}, "sunlight_absorbed_by_an_opaque_piece_percent": 41, "daylight_through_a_10_nm_film_percent": 23, "width_of_hyperbolic_range_eV": 0.0, "absorption_of_a_small_sphere_in_water_um2_per_um3": {"400 to 700 nm": 15, "700 to 1350 nm": 4.9}, "mean_interband_ε2_from_800_to_2500_nm": 47}, "ground_state": {"method": "r²SCAN", "program": "dft", "energy_above_hull_meV_per_atom": 43, "magnetic_order": "none"}, "notes_on_the_results": {"notes": ["The free electrons' plasma energy is 2.99 eV (3.7 along b, 2.7 at 9° from a and 2.4 nearly perpendicular to the ab plane). The plasmon is given for light polarised in the direction in which the crystal conducts best. That polarisation's ε₁ first rises through zero at 3.74 eV, but with an ε₂ of 11 that is too damped to count as a plasmon. The lowest zero that is sharp, or has little loss, is the plasmon at 14.82 eV.", "For light polarised in the direction in which the crystal conducts best, the ε₂ of the transitions between bands is already over 1 at 0.3 eV, the lowest energy that is looked at, so no onset is given. A clear window, in which it stays under 1 just above the plasmon, is looked for only where the plasmon lies under 5 eV.", "At 633 nm, by axis, ε is −5.3 + 25i along b, 0.65 + 18i at 45° from c and 2.0 + 19i at 20° from a. Depending on the polarisation, the reflectance runs from 51 to 61%, a contrast of 10 points.", "The absorption of a small sphere of it in water has no strong, clear peak between 0.5 and 5 eV, but rises to 47 μm² per μm³ by 5 eV. The sphere's plasmon needs ε₁ near −3.5 and a small ε₂.", "From 1.66 eV to 3.73 eV, ε₁ is negative for one polarisation and positive for another, and that is the widest of several such stretches. But to count as hyperbolic it has to be larger in size than ε₂ in both, and no such range is 0.05 eV wide. Within that stretch it comes nearest at 2.28 eV, where ε is −4.2 + 22i along b and 3.6 + 19i at 10° from a."]}, "run_times": {"this_property": ["r²SCAN single point with independent-particle optics (7 atoms, 432 k-points, 147 bands, k·p interpolation between the k-points): 2.4 min on 4 vCPUs (AMD EPYC)."]}}